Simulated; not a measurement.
{"formula": "C10H12AgF3N2O2", "space_group": "P-1", "property": "spin–orbit splittings at the band edges", "method": {"name": "r²SCAN with spin–orbit coupling", "program": "dft", "known_error": "In our tests on 11 semiconductors with no atom heavier than tellurium, r²SCAN's split-off energies were typically 5% under the measured ones (in Carrier and Wei, arXiv:cond-mat/0403409), while its gaps are usually too narrow, and its spin splittings have had only one test against measurement (Sakano et al., arXiv:1205.3005)."}, "notes": ["The bands, and so the gap, were made self-consistent with spin–orbit coupling, with no atom moved.", "The crystal has an inversion, which with time reversal keeps every level twofold, so no band's spins are split.", "Coordinates of k are in the reciprocal axes of the conventional cell.", "The remaining notes are on the crystal's structure and ground state.", "r²SCAN+rVV10 puts Cu's and Ag's filled d levels too high, so such a compound's gap is typically 0.6 to 1.1 eV too narrow, and can close."], "values": {"r²SCAN_gap_without_the_coupling_eV": 2.59, "r²SCAN_gap_with_the_coupling_eV": 2.56, "valence_top_at": "zone-boundary point k = (0.5, 0.5, −0.5)", "conduction_bottom_at": "Γ", "valence_spin_splitting_meV": 0, "valence_spin_splitting_coefficient_α_eV_Å": 0, "conduction_spin_splitting_meV": 0, "conduction_spin_splitting_coefficient_α_eV_Å": 0}, "structure": {"cell": {"a": 8.987, "b": 8.628, "c": 9.433, "alpha": 114.51, "beta": 117.9, "gamma": 93.98}, "sites": [["Ag", "2i", 0.1069, 0.1195, 0.2634], ["C", "2i", 0.113, 0.6252, 0.6827], ["C", "2i", 0.1532, 0.4722, 0.5993], ["C", "2i", 0.1656, 0.278, 0.0106], ["C", "2i", 0.1911, 0.9275, 0.5077], ["C", "2i", 0.2252, 0.4765, 0.1659], ["C", "2i", 0.2334, 0.7683, 0.882], ["C", "2i", 0.3164, 0.4362, 0.7078], ["C", "2i", 0.3525, 0.9654, 0.5029], ["C", "2i", 0.4908, 0.1469, 0.278], ["C", "2i", 0.4954, 0.0694, 0.394], ["O", "2i", 0.0556, 0.1703, 0.0027], ["O", "2i", 0.2355, 0.2465, 0.9208], ["N", "2i", 0.0392, 0.3508, 0.4176], ["N", "2i", 0.3508, 0.0345, 0.3988], ["H", "2i", 0.0768, 0.933, 0.3969], ["H", "2i", 0.1568, 0.7935, 0.489], ["H", "2i", 0.2135, 1.0249, 0.6418], ["H", "2i", 0.1765, 0.763, 0.9608], ["H", "2i", 0.2437, 0.9001, 0.892], ["H", "2i", 0.3018, 0.3931, 0.7962], ["H", "2i", 0.3383, 0.3297, 0.6134], ["H", "2i", 0.3658, 0.7569, 0.9462], ["H", "2i", 0.3552, 0.1392, 0.188], ["H", "2i", 0.4349, 0.5554, 0.7997], ["H", "2i", 0.4245, 0.7119, 0.6341], ["H", "2i", 0.46, 0.9248, 0.8078], ["F", "2i", 0.0907, 0.5231, 0.18], ["F", "2i", 0.3004, 0.5974, 0.1445], ["F", "2i", 0.348, 0.4974, 0.3332]], "relaxed_in": "r²SCAN+rVV10", "starting_structure": "a measured one from the Crystallography Open Database"}, "ground_state": {"method": "r²SCAN+rVV10", "program": "dft", "energy_above_hull_meV_per_atom": 264, "magnetic_order": "none"}, "notes_on_the_results": {"notes": ["Without the coupling, neither edge is a threefold level that lies clear of the other bands, so no split-off energy is given.", "The remaining notes are on the crystal's structure and ground state.", "Its volume ends 8% smaller than in the measured structure from which it began. The calculation leaves out thermal and zero-point expansion."]}, "run_times": {"this_property": ["r²SCAN single point, 2 runs (60 atoms): 13 s (3×3×3 k-mesh) and 23 s (80 k-points) on 16 vCPUs (AMD EPYC).", "r²SCAN single point with band energies, 2 runs (60 atoms, 3×3×3 k-mesh): 16 s (bands at 29 k-points) and 35 s (bands at 120 k-points) on 16 vCPUs (AMD EPYC).", "r²SCAN+SOC single point with band energies (60 atoms, 3×3×3 k-mesh, with a search for the band edges over many further k-points): 46 s on 16 vCPUs (AMD EPYC).", "Together these used 35 vCPU-minutes."]}}